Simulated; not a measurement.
{"material": "amorphous SiO₂/largely crystalline HfO₂ with an oxide layer of 75% Na and 25% In", "family": "dipole layers between amorphous silica and largely crystalline hafnia", "design": {"dopant": "In", "codopant": "Na", "share": 75}, "added_cations_1e14_per_cm2": {"In": 1.81, "Na": 5.44}, "method": "Learned potentials made this structure. NEP89 quenched the two films, and PET-MAD relaxed them, and then, with every mass set to 25 u, melted the middle of the stack at 5000 K, held it at 3200 K for 4.5 ps, cooled it to 1400 K in 9 ps and then to 100 K, and relaxed it. r²SCAN at 500 eV (PAW, Γ point, dipole correction) then relaxed it for up to 12 steps, towards 0.12 eV/Å. Atoms tagged 0 stayed where the potentials put them, and those tagged 2 moved as one body. The undoped stacks' and crystalline oxides' values were calculated beforehand in the DFT code, with the same PAW files. A threshold shift is the vacuum step of a blank, which is the same stack with a layer of HfO₂, less this stack's.", "check_against_measurements": "This method missed its check: for six elements, differences between mean shifts were 0.32 V off, where 0.25 was allowed and predicting no change gives 0.44. That supports a large change's direction, and not its size. The other quantities are unchecked. No measured shift was compared for In. No measured shift was compared for Na.", "limits": "There is no silicon channel, gate metal or fixed charge, and the layer was put at the interface by hand. The potentials have no explicit long-range electrostatics. PET-MAD's energies favour large dipoles more than r²SCAN's do, so it probably exaggerates differences between layers. The slab's free faces can set its gap. The melt's height is fixed by an assumed volume for each oxide, which the added thickness mostly repeats.", "note": "This is one small glass. Its step scatters from glass to glass by 0.6 to 1.2 V, depending on the layer, so only the mean of many is a prediction. A state's shares are as the DFT code divides it among the atoms, and another division would give other shares.", "zero_of_the_shifts": "The blank only adds HfO₂ to HfO₂, which should shift nothing, yet its vacuum step lies 0.26 ± 0.05 V from that of the stack with no layer, for an unknown cause. So the zero of these shifts is unsure by about that much, and those from the blank were mostly more negative than the measured ones.", "threshold_shift_of_all_cells_V": {"mean": -1.382, "standard_error": 0.087, "cells": 126, "mean_from_the_stack_with_no_layer": -1.115}, "r2SCAN": {"vacuum_step_hafnia_less_silica_eV": 1.785, "slab_gap_eV": 2.012, "highest_filled_state_shares": {"Si": 0.03, "O": 0.94, "Hf": 0.01, "Na": 0.02, "In": 0.0}, "lowest_empty_state_shares": {"Si": 0.29, "O": 0.67, "Hf": 0.0, "Na": 0.03, "In": 0.0}, "threshold_shift_V": -3.052, "largest_force_left_eV_per_angstrom": 0.092, "dopants": {"In": {"effective_coordination_number": 4.53, "oxygen_bond_angstrom": 2.085, "share_of_its_oxygens_on_Si": 0.25, "share_of_its_oxygens_on_Hf": 0.62}, "Na": {"effective_coordination_number": 4.33, "oxygen_bond_angstrom": 2.342, "share_of_its_oxygens_on_Si": 0.73, "share_of_its_oxygens_on_Hf": 0.38}}, "Si_O_Si_bridges": 44, "oxygens_on_one_Si": 9, "O_O_bonds": 0}, "structure_from_the_learned_potentials": {"cell_angstrom": [10.5, 10.5, 28.0], "elements": "Si O Si O O O O O O Si O O Si O O O Si O O O Si O O O Si O O O O O Si O Si Si Si Si Si Si O O O O O Si Si O O O Si O O Si O Si Si O O Si O Si O O O O Si O O O O O Si O O O O Hf O O O O Hf O O Hf O Hf Hf O O O O O Hf O Hf O Hf O Hf Hf Hf O Hf O Hf O Hf O Hf O O Hf O O Hf O Hf O O O O O O Hf Hf Hf Hf O O O O Hf O O O O O O O O O Hf O O Na O O Na O In In O Na O O Na Na Na", "tags": "11010110011110111000000011111010111100011100100100101001100110111001000112222112122212121111211211121212221122211211221112111221122222221111221211111111111111", "positions_angstrom": [[9.496, 3.494, 14.101], [9.264, 2.72, 12.655], [9.562, 9.841, 6.419], [10.162, 5.593, 10.524], [8.583, 8.67, 5.811], [10.352, 1.098, 10.879], [4.089, 3.426, 11.815], [3.155, 3.699, 7.974], [9.185, 4.072, 5.714], [2.612, 3.507, 12.487], [1.704, 10.362, 9.94], [0.306, 7.173, 12.1], [7.235, 8.104, 9.688], [2.905, 9.26, 7.707], [3.601, 8.335, 10.096], [5.597, 3.193, 9.743], [2.345, 8.999, 9.322], [1.441, 1.63, 7.41], [7.373, 2.01, 5.894], [2.531, 6.176, 7.424], [7.741, 3.559, 6.345], [5.068, 5.57, 7.704], [2.299, 7.861, 5.484], [6.284, 1.317, 8.165], [1.598, 1.461, 10.569], [1.103, 2.809, 9.628], [8.837, 7.875, 10.178], [2.661, 3.656, 14.054], [6.871, 9.589, 10.214], [8.574, 0.166, 7.436], [6.499, 10.401, 11.61], [7.752, 3.458, 8.001], [4.458, 7.0, 10.633], [6.907, 2.532, 9.097], [4.564, 2.335, 10.716], [8.974, 1.646, 11.505], [7.122, 0.737, 6.909], [2.515, 6.272, 5.806], [0.587, 4.054, 7.43], [3.258, 1.699, 10.043], [5.522, 1.139, 11.257], [3.7, 5.764, 9.803], [2.121, 0.061, 5.506], [1.067, 1.28, 5.841], [0.402, 9.606, 15.09], [4.037, 5.784, 5.33], [10.129, 0.573, 5.506], [0.96, 7.983, 9.562], [3.575, 5.255, 8.258], [0.416, 9.106, 6.931], [8.128, 3.505, 14.931], [7.108, 8.424, 6.51], [0.207, 2.918, 15.024], [5.492, 5.781, 6.144], [1.964, 9.177, 6.381], [6.061, 7.106, 10.152], [5.947, 9.543, 12.814], [1.657, 3.068, 8.146], [7.347, 8.009, 8.07], [0.305, 5.498, 12.1], [9.969, 5.0, 13.4], [6.373, 9.893, 6.351], [4.491, 6.868, 12.22], [1.723, 4.781, 11.929], [10.33, 7.263, 10.508], [0.985, 2.749, 5.132], [1.237, 5.369, 5.258], [8.108, 2.283, 10.186], [6.233, 7.219, 5.878], [6.572, 4.59, 5.817], [0.334, 4.105, 5.829], [7.957, 0.518, 12.059], [6.219, 1.692, 17.231], [2.386, 8.154, 21.048], [0.623, 3.22, 22.863], [4.135, 7.04, 21.334], [5.881, 5.633, 20.849], [7.26, 7.994, 14.955], [4.089, 1.311, 18.931], [7.639, 0.413, 22.8], [6.111, 0.316, 18.656], [4.131, 3.224, 22.861], [0.63, 0.411, 22.806], [4.129, 1.789, 21.336], [9.768, 9.631, 14.011], [0.635, 7.037, 21.341], [9.356, 5.654, 18.704], [7.627, 3.223, 22.859], [7.608, 6.778, 19.22], [1.707, 1.398, 17.042], [0.517, 9.569, 19.029], [7.659, 4.288, 18.719], [9.378, 4.373, 22.436], [10.312, 9.862, 16.66], [5.926, 5.394, 18.728], [2.374, 0.377, 20.851], [9.388, 0.308, 18.599], [0.564, 1.666, 19.207], [7.709, 3.235, 16.942], [2.377, 4.372, 22.436], [0.434, 3.031, 17.544], [5.879, 2.904, 21.041], [0.754, 8.11, 17.502], [4.128, 5.664, 22.802], [0.625, 1.786, 21.334], [4.142, 8.472, 22.863], [4.118, 7.778, 17.288], [4.181, 4.22, 18.946], [5.88, 4.374, 22.43], [7.635, 8.473, 22.861], [5.886, 8.157, 21.039], [2.136, 0.31, 18.704], [1.681, 0.092, 14.671], [9.378, 5.633, 20.855], [2.414, 5.302, 18.747], [9.501, 4.418, 17.05], [9.388, 9.625, 22.432], [9.389, 8.155, 21.047], [7.72, 1.409, 19.326], [5.804, 4.132, 16.944], [9.418, 7.149, 17.267], [0.64, 8.47, 22.868], [4.102, 6.797, 19.186], [4.362, 2.814, 17.351], [2.072, 1.969, 15.116], [7.63, 1.789, 21.33], [5.888, 9.622, 22.431], [0.653, 6.823, 19.2], [2.33, 6.617, 17.221], [5.883, 0.38, 20.849], [7.626, 5.665, 22.808], [7.635, 7.04, 21.335], [4.132, 0.413, 22.804], [2.376, 2.901, 21.051], [9.384, 0.38, 20.844], [2.372, 5.628, 20.853], [0.972, 8.082, 15.404], [2.636, 9.226, 17.611], [5.303, 9.385, 17.518], [2.381, 3.811, 17.127], [0.629, 5.662, 22.813], [2.387, 9.622, 22.436], [7.803, 9.634, 18.209], [9.377, 2.907, 21.042], [2.392, 6.154, 14.974], [0.605, 4.34, 19.034], [4.093, 7.802, 15.271], [9.409, 7.373, 14.335], [1.844, 2.088, 12.101], [5.535, 7.754, 13.839], [7.469, 7.961, 17.046], [5.847, 6.687, 17.213], [9.6, 3.902, 9.295], [3.955, 1.834, 15.661], [9.221, 1.841, 17.265], [7.764, 10.226, 14.364], [9.85, 10.009, 9.444], [3.876, 10.084, 15.484]]}, "structure_after_r2SCAN": {"cell_angstrom": [10.5, 10.5, 28.0], "elements": "Si O Si O O O O O O Si O O Si O O O Si O O O Si O O O Si O O O O O Si O Si Si Si Si Si Si O O O O O Si Si O O O Si O O Si O Si Si O O Si O Si O O O O Si O O O O O Si O O O O Hf O O O O Hf O O Hf O Hf Hf O O O O O Hf O Hf O Hf O Hf Hf Hf O Hf O Hf O Hf O Hf O O Hf O O Hf O Hf O O O O O O Hf Hf Hf Hf O O O O Hf O O O O O O O O O Hf O O Na O O Na O In In O Na O O Na Na Na", "tags": "11010110011110111000000011111010111100011100100100101001100110111001000112222112122212121111211211121212221122211211221112111221122222221111221211111111111111", "positions_angstrom": [[9.399, 3.569, 13.853], [9.268, 2.89, 12.349], [9.562, 9.841, 6.419], [10.097, 5.659, 10.384], [8.583, 8.67, 5.811], [10.381, 1.071, 10.876], [4.094, 3.501, 11.735], [3.155, 3.699, 7.974], [9.185, 4.072, 5.714], [2.607, 3.624, 12.366], [1.75, 10.381, 9.939], [0.414, 7.182, 11.957], [7.239, 8.159, 9.688], [2.905, 9.26, 7.707], [3.597, 8.326, 10.075], [5.611, 3.231, 9.699], [2.352, 9.013, 9.318], [1.441, 1.63, 7.41], [7.373, 2.01, 5.894], [2.531, 6.176, 7.424], [7.741, 3.559, 6.345], [5.068, 5.57, 7.704], [2.299, 7.861, 5.484], [6.284, 1.317, 8.165], [1.606, 1.462, 10.572], [1.084, 2.794, 9.613], [8.842, 7.945, 10.14], [2.55, 3.85, 13.909], [6.902, 9.66, 10.169], [8.574, 0.166, 7.436], [6.484, 10.443, 11.585], [7.752, 3.458, 8.001], [4.457, 6.995, 10.597], [6.904, 2.521, 9.082], [4.57, 2.38, 10.676], [8.975, 1.624, 11.438], [7.122, 0.737, 6.909], [2.515, 6.272, 5.806], [0.587, 4.054, 7.43], [3.255, 1.748, 10.008], [5.524, 1.19, 11.199], [3.696, 5.765, 9.778], [2.121, 0.061, 5.506], [1.067, 1.28, 5.841], [0.33, 9.487, 14.503], [4.037, 5.784, 5.33], [10.129, 0.573, 5.506], [0.943, 8.042, 9.462], [3.575, 5.255, 8.258], [0.416, 9.106, 6.931], [7.978, 3.501, 14.556], [7.108, 8.424, 6.51], [0.109, 2.904, 14.686], [5.492, 5.781, 6.144], [1.964, 9.177, 6.381], [6.057, 7.16, 10.128], [5.853, 9.534, 12.69], [1.657, 3.068, 8.146], [7.347, 8.009, 8.07], [0.292, 5.529, 11.939], [9.932, 5.078, 13.23], [6.373, 9.893, 6.351], [4.476, 6.75, 12.152], [1.674, 4.774, 11.661], [10.331, 7.313, 10.428], [0.985, 2.749, 5.132], [1.237, 5.369, 5.258], [8.138, 2.173, 10.072], [6.233, 7.219, 5.878], [6.572, 4.59, 5.817], [0.334, 4.105, 5.829], [7.91, 0.598, 12.073], [6.068, 1.611, 16.683], [2.259, 8.156, 20.541], [0.496, 3.222, 22.356], [4.008, 7.042, 20.827], [5.754, 5.636, 20.342], [7.277, 7.944, 14.682], [3.966, 1.291, 18.412], [7.512, 0.415, 22.293], [5.977, 0.317, 18.181], [4.004, 3.226, 22.354], [0.502, 0.413, 22.298], [4.002, 1.791, 20.829], [9.74, 9.448, 13.366], [0.508, 7.039, 20.834], [9.262, 5.623, 18.213], [7.5, 3.225, 22.352], [7.48, 6.787, 18.695], [1.562, 1.326, 16.514], [0.38, 9.571, 18.461], [7.532, 4.286, 18.27], [9.25, 4.375, 21.929], [10.145, 9.772, 16.025], [5.766, 5.344, 18.239], [2.246, 0.379, 20.344], [9.264, 0.316, 18.123], [0.453, 1.656, 18.696], [7.564, 3.146, 16.582], [2.25, 4.374, 21.929], [0.322, 3.005, 17.049], [5.752, 2.907, 20.534], [0.643, 8.085, 16.985], [4.0, 5.666, 22.295], [0.498, 1.789, 20.827], [4.014, 8.474, 22.356], [3.979, 7.765, 16.86], [4.063, 4.171, 18.465], [5.753, 4.376, 21.923], [7.508, 8.475, 22.354], [5.758, 8.159, 20.532], [2.017, 0.296, 18.208], [1.585, 0.012, 14.125], [9.251, 5.635, 20.348], [2.288, 5.264, 18.269], [9.362, 4.37, 16.585], [9.261, 9.627, 21.925], [9.262, 8.157, 20.54], [7.585, 1.485, 18.778], [5.687, 4.069, 16.477], [9.327, 7.098, 16.758], [0.513, 8.472, 22.361], [3.98, 6.755, 18.703], [4.221, 2.779, 16.847], [1.942, 1.888, 14.623], [7.503, 1.791, 20.823], [5.761, 9.624, 21.924], [0.537, 6.821, 18.695], [2.214, 6.576, 16.744], [5.755, 0.382, 20.342], [7.499, 5.667, 22.301], [7.508, 7.042, 20.828], [4.005, 0.415, 22.297], [2.249, 2.903, 20.544], [9.256, 0.382, 20.337], [2.244, 5.631, 20.346], [0.922, 7.995, 14.896], [2.526, 9.219, 17.123], [5.224, 9.318, 17.123], [2.268, 3.74, 16.714], [0.502, 5.664, 22.306], [2.259, 9.624, 21.929], [7.691, 9.656, 17.767], [9.25, 2.909, 20.536], [2.377, 6.23, 14.496], [0.469, 4.329, 18.543], [3.96, 7.838, 14.86], [9.323, 7.184, 14.265], [1.886, 2.123, 12.096], [5.568, 7.672, 13.679], [7.331, 7.891, 16.776], [5.676, 6.616, 16.702], [9.578, 3.858, 9.344], [3.818, 1.797, 15.13], [9.12, 1.774, 16.732], [7.918, 10.154, 14.361], [9.851, 10.005, 9.484], [3.824, 10.063, 14.936]]}, "run_times": ["melt and quench of 2 cells with the learned potential PET-MAD, 64 runs (158 atoms): 2,750 to 7,012 s each on 4 vCPUs (AMD EPYC, Intel Xeon).", "r²SCAN relaxation, 126 runs (158 atoms): 117 to 786 s each on 16 vCPUs (AMD EPYC, Intel Xeon).", "HSE06 single point, 4 runs (158 atoms): 365 to 646 s each on 16 vCPUs (AMD EPYC)."]}